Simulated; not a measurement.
{"formula": "TiV15O24", "space_group": "P1", "property": "Bader charges", "method": {"name": "r²SCAN+U (U = 1.4 eV on Ti and 1 eV on V), with Bader's analysis of the density", "program": "our DFT code", "known_error": "In our tests on over 100 crystals, our DFT code's and VASP's mean charges of an element differed by 0.01 e in the median, and by about 0.3 e at most, in perchlorates, where our DFT code's match a calculation with all the electrons."}, "notes": ["Sites are numbered by element in the order of the structure's list, and are given only where an element's atoms differ by 0.05 e or more.", "A Bader charge is not an oxidation state: in a salt it's usually smaller, and in an alloy it also counts how the atoms share the space.", "Our own script averages the atoms' charges, and gives any maximum of the density on a bond between two like atoms of a non-metal or metalloid to those atoms.", "The remaining notes are on the crystal's structure and ground state.", "In our tests on oxides, the gap in r²SCAN with a U missed measured ones by 0.5 eV on average, and was about as often too wide as too narrow.", "r²SCAN+U can choose the wrong magnetic order, or give one to a crystal that really has none."], "caution": "The crystal's structure or ground state is in some doubt; see the notes after the results.", "structure": {"cell": {"a": 5.462, "b": 8.994, "c": 8.998, "alpha": 68, "beta": 84.25, "gamma": 84.41}, "sites": [["Ti", "1a", 0.0021, 0.0034, 0.0002], ["V", "1a", 0.0042, 0.5036, 0.504], ["V", "1a", 0.0092, 0.2542, 0.2535], ["V", "1a", 0.0162, 0.7558, 0.7542], ["V", "1a", 0.407, 0.1078, 0.1012], ["V", "1a", 0.4026, 0.8511, 0.8496], ["V", "1a", 0.404, 0.3541, 0.353], ["V", "1a", 0.4023, 0.5995, 0.6045], ["V", "1a", 0.5065, 0.2521, 0.7523], ["V", "1a", 0.507, 0.5069, 0.0026], ["V", "1a", 0.5068, 0.7543, 0.255], ["V", "1a", 0.512, 0.0033, 0.5035], ["V", "1a", 0.901, 0.6018, 0.1043], ["V", "1a", 0.9066, 0.0989, 0.6008], ["V", "1a", 0.9059, 0.3557, 0.853], ["V", "1a", 0.9066, 0.8521, 0.3556], ["O", "1a", 0.047, 0.8076, 0.9624], ["O", "1a", 0.0537, 0.2032, 0.0574], ["O", "1a", 0.0531, 0.3, 0.4545], ["O", "1a", 0.0583, 0.7037, 0.5556], ["O", "1a", 0.1964, 0.393, 0.7085], ["O", "1a", 0.207, 0.4614, 0.1461], ["O", "1a", 0.2092, 0.9605, 0.6453], ["O", "1a", 0.2081, 0.9, 0.2064], ["O", "1a", 0.3534, 0.0549, 0.9033], ["O", "1a", 0.3563, 0.5489, 0.4038], ["O", "1a", 0.3658, 0.6453, 0.8035], ["O", "1a", 0.3615, 0.1525, 0.3033], ["O", "1a", 0.5513, 0.3024, 0.954], ["O", "1a", 0.5573, 0.2082, 0.5556], ["O", "1a", 0.5588, 0.8022, 0.4526], ["O", "1a", 0.5551, 0.7071, 0.0583], ["O", "1a", 0.7065, 0.3978, 0.2076], ["O", "1a", 0.7025, 0.455, 0.6485], ["O", "1a", 0.7085, 0.9009, 0.7054], ["O", "1a", 0.7138, 0.9615, 0.1436], ["O", "1a", 0.859, 0.6497, 0.3062], ["O", "1a", 0.8597, 0.0501, 0.3983], ["O", "1a", 0.8559, 0.5502, 0.9027], ["O", "1a", 0.8635, 0.145, 0.812]], "relaxed_in": "r²SCAN+U (U = 1.4 eV on Ti and 1 eV on V)", "starting_structure": "a calculated one from the Materials Project"}, "values": {"mean_charges_e": {"Ti": 2.33, "V": 1.92, "O": -1.3}, "charges_of_unlike_sites_e": {"V1": 1.94, "V2": 1.94, "V3": 1.82, "V4": 1.95, "V5": 1.8, "V6": 1.94, "V7": 1.93, "V8": 1.94, "V9": 1.94, "V10": 1.94, "V11": 1.92, "V12": 1.93, "V13": 1.91, "V14": 1.94, "V15": 1.94}, "mean_basin_volumes_Å3": {"Ti": 7.0, "V": 8.0, "O": 11.7}}, "ground_state": {"method": "r²SCAN+U", "program": "our DFT code", "energy_above_hull_meV_per_atom": 5, "magnetic_order": "ferrimagnetic", "kind_of_order_is_decided_in_this_method": false}, "notes_on_the_results": {"notes": ["The remaining notes are on the crystal's structure and ground state.", "The magnetic order is undecided, since the runs disagree on how the lowest states rank.", "Against the structure on which the magnetic orders were first compared, the lowest one's relaxation shifts atoms by up to 0.07 Å."]}, "run_times": {"this_property": ["Our DFT code, r²SCAN+U single point with Bader charges (40 atoms, 120 k-points, spin-polarised): 7.5 min on 16 vCPUs (AMD EPYC)."]}}